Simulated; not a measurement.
{"formula": "GdRuO4", "space_group": "C2/c", "property": "Mössbauer parameters", "of": {"nucleus": "99Ru"}, "method": {"name": "r²SCAN", "program": "dft", "known_error": "In our tests its isomer shifts missed 11 measured ones by 0.06 mm/s on average, of a range of 1.9."}, "notes": ["The parameters are for atoms at rest. Velocities are for the γ ray of 89.4 keV. The coupling is eQVzz, for the excited level's tabulated quadrupole moment Q of +231 mb (Stone, IAEA, INDC(NDS)-0833, 2021).", "The hyperfine field rests on the calculated magnetic order, leaves out its orbital and dipolar parts, which can be as large, and isn't given as a value. In our tests on two oxides, with parallel spins, it was 0.9 and 2.9 times the measured one.", "The isomer shift is against Ru metal, from the density at the nucleus by a straight line that is fitted to the measured shifts of 11 sites. Four of those are complex ions, which we calculated in salts of our own choice. We haven't compared this nucleus's calculated couplings with measured ones.", "Spin–orbit coupling is left out, which can move the gradients at and beside Gd. In our tests it moved some heavy elements' by next to nothing, and Bi's in Bi₂Se₃ by over half.", "The gradients are those of the magnetic state, whose order, uneven filling of the orbitals or slight distortion can give a site a gradient or an asymmetry that the structure's symmetry forbids.", "The gradient at Ru depends on how its open d shell is filled, which spin–orbit coupling, left out here, can change. In our tests on four salts of Fe with nearly degenerate d orbitals, the splittings were mostly 1.6 to 3 times too large.", "The remaining notes are on the crystal's structure and ground state.", "r²SCAN can choose the wrong magnetic order, or give one to a crystal that really has none."], "caution": "The crystal's structure or ground state is in some doubt; see the notes after the results.", "structure": {"cell": {"a": 6.791, "b": 10.847, "c": 5.009, "beta": 127.02}, "sites": [["Gd", "4e", 0, 0.1361, 0.25], ["Ru", "4e", 0, 0.5835, 0.25], ["O", "8f", 0.146, 0.2976, 0.6566], ["O", "8f", 0.2325, 0.4611, 0.2269]], "relaxed_in": "r²SCAN", "starting_structure": "a calculated one from the Open Quantum Materials Database"}, "values": {"sites": {"Ru": {"isomer_shift_mm_per_s": 0.01, "quadrupole_coupling_mm_per_s": 0.3, "Vzz_1e21_V_per_m2": 3.84, "asymmetry": 0.71, "Vzz_axis": "at 52° to its shortest bond (to O)", "contact_hyperfine_field_T": null}}}, "ground_state": {"method": "r²SCAN", "program": "dft", "energy_above_hull_meV_per_atom": 51, "magnetic_order": "antiferromagnetic"}, "notes_on_the_results": {"notes": ["At Ru the calculation gives a contact hyperfine field of size 44.7 T.", "By Löwdin's projections, Ru's d orbitals hold 5.98 electrons, and dxy + dx²−y² − (dxz + dyz)/2 − dz² is +0.01, with z along the axis of Vzz. These counts move charge from anions to cations, so they compare only between sites with like neighbours, and to about 0.03 electron. A positive imbalance makes Vzz more positive, but uneven p orbitals, which aren't counted, often outweigh it.", "The remaining notes are on the crystal's structure and ground state.", "The crystal lies 51 meV per atom above another structure of this formula, one built by analogy with a form of SmRuO₄, in space group P2_1/c.", "In its magnetic order, a distortion shifts atoms by up to 0.01 Å, which is averaged out in the structure that is given.", "Without a U, the gap in r²SCAN of a compound with moments on an open d shell can be several times too narrow.", "The ground state leaves out spin–orbit coupling, which is strong on Ru, and can change or remove the moments, and with them the order and any gap."]}, "run_times": {"this_property": ["r²SCAN single point with electric field gradients (24 atoms, 144 k-points, spin-polarised): 88 s on 16 vCPUs (AMD EPYC).", "r²SCAN single point (24 atoms, 144 k-points, spin-polarised): 90 s on 16 vCPUs (AMD EPYC).", "Together these used 47 vCPU-minutes."]}}